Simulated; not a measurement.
{"formula": "CaB2C6", "space_group": "Fmm2", "property": "effective masses", "method": {"name": "r²SCAN without spin–orbit coupling or phonons, as the bare bands' conductivity masses, averaged over each edge's carriers at 300 K", "program": "The DFT code and BoltzTraP2 26.3.1", "known_error": "In our tests against HSE06 with spin–orbit coupling, r²SCAN's mean masses were 8% off for the electrons of 12 semiconductors and 13% off for the holes of nine, which were mostly too light."}, "notes": ["A carrier's mass is the harmonic mean over directions.", "The distance to the next band is the least at one k-point, among the states within 0.1 eV of the edge.", "Coordinates of k are in the reciprocal axes of the conventional cell."], "values": {"electron_mass_mₑ": 0.33, "electron_masses_by_direction_mₑ": {"along a": 0.23, "along c": 0.26, "along b": 1.1}, "electron_density_of_states_mass_mₑ": 0.71, "effective_density_of_conduction_states_at_300_K_per_cm3": 1.5e+19, "conduction_bottom_at": "near k = (0.33, 0, 1)", "distance_to_the_next_conduction_band_eV": 0.33, "hole_mass_mₑ": 0.26, "hole_masses_by_direction_mₑ": {"along c": 0.17, "along a": 0.18, "along b": 32}, "hole_density_of_states_mass_mₑ": 1.3, "effective_density_of_valence_states_at_300_K_per_cm3": 3.8e+19, "valence_top_at": "near k = (0.33, 0, 1)", "distance_to_the_next_valence_band_eV": 2.41}, "structure": {"cell": {"a": 5.145, "b": 8.849, "c": 9.01}, "sites": [["Ca", "4a", 0, 0, 0], ["B", "8c", 0, 0.2422, 0.336], ["C", "8b", 0.25, 0.25, 0.0841], ["C", "8b", 0.25, 0.25, 0.4234], ["C", "8c", 0, 0.2483, 0.1648]], "relaxed_in": "r²SCAN", "starting_structure": "a calculated one from the Materials Project"}, "ground_state": {"method": "r²SCAN", "program": "dft", "energy_above_hull_meV_per_atom": 42, "magnetic_order": "none"}, "notes_on_the_results": {"notes": ["The remaining notes are on the crystal's structure and ground state.", "At its size, the gap in r²SCAN is typically 20 to 40% too narrow, by our tests, and can be under half the real one."]}, "run_times": {"this_property": ["r²SCAN single point with band energies, 2 runs (9 atoms, 6×6×6 k-mesh): 8 s (bands at 1 k-point) and 13 s (bands at 95 k-points) on 4 vCPUs (AMD EPYC).", "r²SCAN single point with band energies, 4 runs (9 atoms, 6×6×6 k-mesh): from 8 s to 14 s (both of those: bands at 320 k-points) on 16 vCPUs (AMD EPYC), summing to 44 s.", "BoltzTraP2, band interpolation and Boltzmann transport (9 atoms, 3 bands, 569 irreducible k-points): 7 s on 4 vCPUs (AMD EPYC).", "Together these used 14 vCPU-minutes."]}}